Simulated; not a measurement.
{"formula": "NdGaO3", "space_group": "Pnma", "property": "relaxed structure and ground state", "method": {"name": "AM05", "program": "VASP 6.6.1", "in_general": "The crystal is relaxed with density functional theory in VASP, a plane-wave PAW code, using AM05, a GGA functional, with spin. DFT starts from a learned potential's guess (PET-MAD or PET-OMat) where that lies near the starting structure, and from the starting structure too where the guess goes far. A few collinear magnetic orders are tried wherever a moment survives, and the relaxation keeps the starting symmetry unless such an order lowers it. All this is at 0 K, for perfectly ordered crystals, without zero-point energy, spin–orbit coupling, a Hubbard U or long-range dispersion forces. VASP gives the energies, forces and stresses, and our own optimiser moves the atoms and the cell, with the stress corrected for the finite cutoff.", "caveats": ["Holding 4f in the core can leave false steps in formation energy against La and Lu, which keep it in the valence. We haven't measured them in AM05. A frozen 4f shell overstates the lanthanides' contraction. In our r²SCAN tests against measured cells, insulators' volumes were typically 2% too large with Pr or Nd and 1 to 2% too small with Dy to Tm, against 0.5% too large with Y, La or Lu.", "Our PAW files hold the 4f electrons of Nd in the core, as those of a trivalent ion, so its 4f moments and levels are left out unless a method treats that shell by name."]}, "notes": ["Nd is calculated as trivalent, with its 4f electrons held in the core, so their moment and levels are left out.", "Holding 4f in the core can leave false steps in formation energy against La and Lu, which keep it in the valence. We haven't measured them in AM05. A frozen 4f shell overstates the lanthanides' contraction. In our r²SCAN tests against measured cells, insulators' volumes were typically 2% too large with Pr or Nd and 1 to 2% too small with Dy to Tm, against 0.5% too large with Y, La or Lu."], "values": {"volume_Å3_per_atom": 11.56, "density_g_per_cm3": 7.53, "band_gap_eV": 3.79, "least_direct_gap_eV": 3.92, "magnetic_order_without_4f_moments": "none"}, "structure": {"cell": {"a": 5.544, "b": 7.711, "c": 5.408}, "sites": [["Nd", "4c", 0.0514, 0.25, 0.4868], ["Ga", "4a", 0, 0, 0], ["O", "4c", 0.4792, 0.25, 0.5855], ["O", "8d", 0.2077, 0.5458, 0.7088]], "relaxed_in": "AM05", "starting_structure": "a measured one from the Crystallography Open Database", "before_relaxation": {"space_group": "Pnma", "cell": {"a": 5.495, "b": 7.687, "c": 5.418}, "sites": [["Nd", "4c", 0.0427, 0.25, 0.4909], ["Ga", "4a", 0, 0, 0], ["O", "4c", 0.4819, 0.25, 0.5803], ["O", "8d", 0.2092, 0.5426, 0.7098]]}}, "measured": ["Measured at an unlisted temperature: a = 5.495 Å, b = 7.687 Å and c = 5.418 Å (Vasylechko et al., Journal of Alloys and Compounds 297, 46, 2000; COD 1522094). The relaxed volume is 1.0% larger. In the measured cell, the relaxed fractional coordinates put every atom within 0.06 Å of its measured place."], "notes_on_the_results": {"notes": ["Relaxed NdGaO₃: space group Pnma, 20 atoms in the primitive cell, 11.56 Å³ per atom, 7.53 g/cm³", "Neighbours: Nd has 8 O at 2.35 to 2.72 Å [1 more O at 3.12 Å]. Ga has 6 O (2 at 1.98, 2 at 1.99 and 2 at 2.01 Å) [GaO₆ octahedron]. O1 has 2 Ga at 1.99 Å (152° apart) and 2 Nd at 2.35 and 2.43 Å. O2 has 2 Ga at 1.98 and 2.01 Å (152° apart) and 3 Nd (1 at 2.38, 1 at 2.55 and 1 at 2.72 Å). The shortest Nd–Ga distance is 3.15 Å, Nd–Nd 3.77 Å and Ga–Ga 3.86 Å.", "Elemental O couldn't be calculated in AM05, so there is no formation energy.", "Magnetism: no moments survive from a start with parallel spins. Nd's 4f moment is left out, since its 4f electrons are held in the core.", "Band gap (AM05): 3.79 eV, indirect, from the zone-boundary point k = (0.5, 0, 0.5) to Γ. The least direct gap is 3.92 eV, at Γ. Here k is in the reciprocal axes of the conventional cell."]}, "run_times": {"this_calculation": ["The learned potential PET-OMat, first guess at the structure, which DFT may not use (20 atoms): 8 s on 4 vCPUs (AMD EPYC).", "VASP, AM05 single point, 2 runs (20 atoms): 46 s (24 k-points, spin-polarised, light settings) and 86 s (96 k-points) on 32 vCPUs (AMD EPYC).", "The learned potential PET-OMat, finite-difference Hessian to precondition DFT's relaxation (20 atoms): 11 s on 4 vCPUs (Intel Xeon).", "VASP, AM05 relaxation (20 atoms, 24 k-points, 3 steps): 97 s on 32 vCPUs (AMD EPYC).", "VASP, AM05 single point with band energies (20 atoms, 36 k-points, bands at 87 k-points): 2.1 min on 32 vCPUs (AMD EPYC).", "Together these used 3.2 vCPU-hours."]}}